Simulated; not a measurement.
{"formula": "BaPaPN4", "space_group": "P2_1/m", "property": "orbital make-up of the electronic states", "method": {"name": "r²SCAN, with Löwdin's projections of the states", "program": "our DFT code", "known_error": "In our tests on 61 crystals, our DFT code and VASP agreed within 0.05 eV on a centre and 1 point on a share nine times in ten, but another choice of orbitals often changes a share by 10 to 60% of itself, and typically moves a centre by 0.1 eV, or by 0.3 for an early metal's d and 0.7 for a metal's p."}, "notes": ["Our DFT code projects the states on free atoms' orbitals, made orthogonal by Löwdin's method, and our own script averages over energy, so counts and shares are approximate.", "A shell's centre is the mean energy of the middle 80% of its filled states, over all its element's atoms, and its marks are the means around their 10% and 90% points. Its count includes its share of the bonds, so a formally empty shell has one too.", "What a shell has below the lowest energy that is counted, as in the 2s bands of N, O and F, is left out, so its count can be short.", "Energies are from the valence-band top, and states are counted down to −12 eV, or −17 for Ba 5p. A shell may have gaps between its marks, so its centre is a mean and needn't be a level. Weight in a distant band can pull a mark far out, and the centre too.", "In reality the 5f states of Pa are much changed by spin–orbit coupling and by correlation, which are left out, so their figures are only a rough guide.", "The shares of the highest filled and the lowest empty state are means over any states that are degenerate with them. Those within 0.3 eV can differ, since a flatter band nearby can outweigh that state.", "The rest of the states lies in shells that aren't named, such as most elements' outer s, or in no orbital, as between the atoms. Most metals' empty p shells aren't projected on, so their neighbours' counts and shares take in part of that weight.", "The empty d shell of Ba is projected on for the shares, and not for the counts.", "The d shells of Ba and Pa are wide enough to take in part of the neighbours' states, so their weight in the filled states can be too high.", "These states are calculated without spin–orbit coupling, which would split Ba 5p.", "The remaining notes are on the crystal's structure and ground state.", "Few compounds of Pa have been made, so a missing competing phase is likelier than usual.", "The gap in r²SCAN is typically 20 to 30% too narrow, by our tests."], "values": {"filled_shells": {"Ba 5p": {"electrons_per_atom": 5.9, "centre_eV": -12.04, "lower_mark_eV": -12.5, "upper_mark_eV": -11.2}, "Pa 6d": {"electrons_per_atom": 1.8, "centre_eV": -3.38, "lower_mark_eV": -5.7, "upper_mark_eV": -1.4}, "Pa 5f": {"electrons_per_atom": 1.5, "centre_eV": -1.72, "lower_mark_eV": -4.7, "upper_mark_eV": -0.5}, "P 3p": {"electrons_per_atom": 1.1, "centre_eV": -4.8, "lower_mark_eV": -5.5, "upper_mark_eV": -3.7}, "N 2p": {"electrons_per_atom": 4.1, "centre_eV": -2.44, "lower_mark_eV": -5.4, "upper_mark_eV": -0.7}}, "shares_within_0.3_eV_of_the_valence_band_top_percent": {"N 2p": 82, "Pa 5f": 10, "Ba 5d": 2, "Pa 6d": 1, "the rest": 4}, "shares_within_0.3_eV_of_the_conduction_band_bottom_percent": {"Pa 5f": 91, "Ba 5d": 3, "N 2p": 2, "Pa 6d": 2, "the rest": 2}, "shares_of_the_highest_filled_state_percent": {"N 2p": 93, "Pa 5f": 2, "Ba 5d": 1, "Pa 6d": 1, "the rest": 3}, "shares_of_the_lowest_empty_state_percent": {"Pa 5f": 94, "Pa 6d": 2, "N 2p": 1, "P 3p": 1, "the rest": 2}}, "structure": {"cell": {"a": 5.521, "b": 5.573, "c": 7.407, "beta": 107.38}, "sites": [["Ba", "2e", 0.2119, 0.25, 0.4257], ["Pa", "2e", 0.266, 0.25, 0.9518], ["P", "2e", 0.7285, 0.25, 0.8306], ["N", "2e", 0.9119, 0.25, 0.6922], ["N", "2e", 0.9228, 0.25, 0.0506], ["N", "4f", 0.4621, 0.5179, 0.1928]], "relaxed_in": "r²SCAN", "starting_structure": "a calculated one from the Alexandria database"}, "ground_state": {"method": "r²SCAN", "program": "our DFT code", "energy_above_hull_meV_per_atom": 70, "magnetic_order": "none"}, "notes_on_the_results": {"notes": ["The highest energy at which Ba 5p holds most of the states is −11.74 eV, and the next band begins 4.60 eV above that."]}, "run_times": {"this_property": ["Our DFT code, r²SCAN single point with density of states, 2 runs (14 atoms, 100 k-points, 880-point k-mesh for the density of states): 20 s each on 16 vCPUs (AMD EPYC).", "Of these, the runs added for the analysis of the shells (methods run: r²SCAN) used 5.3 vCPU-minutes.", "Of these, the runs added for the analysis of the band edges (methods run: r²SCAN) used 5.3 vCPU-minutes.", "A calculation may also rest on runs that weren't added for it."]}}